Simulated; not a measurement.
{"formula": "YPt", "space_group": "Pnma", "property": "relaxed structure and ground state", "method": {"name": "LAK", "program": "VASP 6.6.1", "in_general": "The crystal is relaxed with density functional theory in VASP, a plane-wave PAW code, using LAK, a meta-GGA functional, with spin. DFT starts from a learned potential's guess (PET-MAD or PET-OMat) where that lies near the starting structure, and from the starting structure too where the guess goes far. A few collinear magnetic orders are tried wherever a moment survives, and the relaxation keeps the starting symmetry unless such an order lowers it. All this is at 0 K, for perfectly ordered crystals, without zero-point energy, spin–orbit coupling, a Hubbard U or long-range dispersion forces. VASP gives the energies, forces and stresses, and our own optimiser moves the atoms and the cell, with the stress corrected for the finite cutoff."}, "structure": {"cell": {"a": 7.17, "b": 4.56, "c": 5.64}, "sites": [["Y", "4c", 0.1832, 0.25, 0.1423], ["Pt", "4c", 0.0445, 0.25, 0.656]], "relaxed_in": "LAK", "starting_structure": "a calculated one from the Materials Project", "before_relaxation": {"space_group": "Pnma", "cell": {"a": 7.046, "b": 4.514, "c": 5.552}, "sites": [["Y", "4c", 0.182, 0.25, 0.1396], ["Pt", "4c", 0.0428, 0.25, 0.6529]]}}, "values": {"volume_Å3_per_atom": 23.05, "density_g_per_cm3": 10.23, "formation_energy_eV_per_atom": -1.333, "band_gap_eV": 0.0, "magnetic_order": "none"}, "notes_on_the_results": {"notes": ["Relaxed YPt: space group Pnma, 8 atoms in the primitive cell, 23.05 Å³ per atom, 10.23 g/cm³", "Neighbours: Y has 7 Pt at 2.92 to 3.09 Å. Pt has 7 Y at 2.92 to 3.09 Å and 2 Pt at 2.95 Å. The shortest Y–Y distance is 3.75 Å.", "Formation energy: −1.333 eV per atom, from hcp Y (space group P6_3/mmc, ferromagnetic in LAK, unlike the real metal) and fcc Pt (space group Fm-3m, ferromagnetic in LAK, unlike the real metal).", "Magnetism: no moments. No lower state came from starting with parallel spins.", "Band gap (LAK): none, so it is a metal. The density of states at the Fermi level, averaged over about 0.1 eV, is 0.57 per eV per atom."]}, "run_times": {"this_calculation": ["VASP, LAK single point, 3 runs (8 atoms, light settings): from 2.8 min (120 k-points) to 8.1 min (120 k-points, spin-polarised) on 4 vCPUs (AMD EPYC), summing to 15 min.", "VASP, LAK single point (8 atoms, 240 k-points): 3.3 min on 16 vCPUs (AMD EPYC).", "The learned potential PET-OMat, finite-difference Hessian to precondition DFT's relaxation, 2 runs (8 atoms): 8 to 10 s each on 4 vCPUs (AMD EPYC).", "VASP, LAK relaxation, 2 runs (8 atoms, 4 steps): 5.5 min (120 k-points) and 7.4 min (240 k-points) on 16 vCPUs (AMD EPYC).", "VASP, LAK single point with band energies (8 atoms, 240 k-points, bands at 137 k-points): 7.5 min on 16 vCPUs (AMD EPYC).", "Together these used 7.3 vCPU-hours."]}}